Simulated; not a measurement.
{"material": "amorphous Si₇₉Li₂₁ oxide", "family": "silicate glasses and oxynitrides", "design": {"base": "Si", "second": "Li", "second_percent": 21, "third": null, "third_percent": 0, "fourth": null, "fourth_percent": 0, "nitrogen": 0}, "nominal_atomic_percent": {"Li": 7.82, "O": 62.76, "Si": 29.42}, "method": "The learned potential PET-MAD-S 1.6 cooled 6 melts of about 102 atoms (starting temperature 4300 to 4400 K) at 120 K/ps, with its pressure corrected to DFT's, to 45% of their starting temperature, and then to 300 K in a few ps. r²SCAN+rVV10 then relaxed each glass's atoms and volume at 0 K. Springs kept the hot anions from pairing. So fast a quench leaves more disorder than a real glass has, and the composition may really crystallise or unmix. VASP then calculated the cells in r²SCAN+rVV10 at one k-point, without spin. A cell counts as relaxed if no force is over 0.15 eV/Å. A learned potential proposes how the ions follow a strain or a field, and directions in which it slides are pinned. That can leave one cell's modulus a fifth too high. The moduli are Voigt's averages, an upper bound. Neighbours are counted within 1.32 times the cation's usual distance to its three nearest anions, and their means are over the cations. The mean bond length averages each kind of bond's median. The formation energy is from the elements' crystals and molecules, whose runs had their own cutoff and k-meshes, with no correction. The electrons' responses are plain r²SCAN's. The spectrum is of independent electrons on a finer mesh, with the empty bands raised by HSE06's shift. Tauc's line is fitted where α is 30,000 to 200,000 per cm, and no gap is given where it ends well below the cells' lowest transitions. The index is at 633 nm, from ε∞ in a finite field, with that spectrum's dispersion.", "check_against_measurements": {"summary": "Against measurements on dense films and bulk glasses of oxides and oxynitrides, this method's mean error, and its root-mean-square error in a change, were: density 1% low and 5% (45 cases); Young's modulus 18% low and 21% (29 cases); index 1% high and 3% (34 cases); dielectric constant κ 3% low and 37% (76 cases); Tauc gap 13% low and 23% (31 cases, and 1 with no value). Over amorphous materials of all sorts, they were 1% high and 2% for 50 bond lengths, and 1% high and 13% for 53 coordination numbers. No formation energy or thermal conductivity was compared.", "properties": {"density": {"bar": "met", "least_change_taken_as_resolved": "12%"}, "Young's modulus": {"bar": "missed, with an error in a change of 21% (23% among films), against a bar of 11% and 64% for predicting no change", "least_change_taken_as_resolved": "26%"}, "refractive index": {"bar": "missed, with an error in a change of 4.1% among films, against a bar of 3.5% and 19% for predicting no change", "least_change_taken_as_resolved": "7%"}, "dielectric constant κ": {"bar": "missed, with an error in a change of 37% (45% among films), against a bar of 15% and 90% for predicting no change", "least_change_taken_as_resolved": "45%"}, "Tauc gap": {"bar": "missed, with an error in a change of 23%, against a bar of 9% and 39% for predicting no change", "least_change_taken_as_resolved": "26%"}, "mean bond length": {"bar": "missed, with an error in a change of 2.7% among films, against a bar of 2% and 22% for predicting no change", "least_change_taken_as_resolved": "4%"}, "mean coordination number": {"bar": "missed, with an error in a change of 13% (15% among films), against a bar of 10% and 69% for predicting no change", "least_change_taken_as_resolved": "17%"}}}, "density_g_per_cm3": {"mean": 2.285, "standard_error": 0.034, "cells": 6}, "youngs_modulus_gpa": {"mean": 63.283, "standard_error": 2.877, "cells": 6}, "refractive_index": {"mean": 1.499, "standard_error": 0.01, "cells": 4}, "static_dielectric_constant": {"mean": 4.795, "standard_error": 0.152, "cells": 4}, "tauc_gap_ev": {"mean": 7.302, "standard_error": 0.051, "cells": 4}, "mean_coordination": {"mean": 3.917, "standard_error": 0.019, "cells": 6}, "mean_bond_length_angstrom": {"mean": 1.689, "standard_error": 0.004, "cells": 6}, "formation_energy_ev_per_atom": {"mean": -2.901, "standard_error": 0.004, "cells": 6}, "reuss_lower_bound_on_youngs_modulus_gpa": 57.197, "neighbours": {"Li": {"O": {"number": 3.438, "median_distance_angstrom": 1.984}}, "O": {"Li": {"number": 0.43, "median_distance_angstrom": 1.984}, "Si": {"number": 1.896, "median_distance_angstrom": 1.623}}, "Si": {"O": {"number": 4.044, "median_distance_angstrom": 1.623}}}, "spectrum": {"note": "Near and below the gap it includes the defect states that so fast a quench leaves.", "photon_energy_ev": [6.3, 6.8, 7.3, 7.8, 8.3, 8.8, 9.3, 9.8, 10.3], "epsilon_2": [0.01, 0.022, 0.046, 0.085, 0.181, 0.327, 0.581, 0.871, 1.103]}, "notes_on_the_results": {"remarks": ["HSE06's highest filled and lowest empty levels at Γ, which may be a defect's, lie 6.34, 5.69, 6.23, 5.52 eV apart in the cells. It puts the six levels on each side of the gap 1.11 eV further apart, on average, than r²SCAN does.", "Tauc's line is fitted to the cells' mean r²SCAN spectrum of independent electrons, raised by that much, where α is 30,000 to 200,000 cm⁻¹. α first reaches 10,000 cm⁻¹ at 7.30 eV and 100,000 cm⁻¹ at 8.95 eV.", "The cells' own indices are 1.503, 1.511, 1.470, 1.510, and those cells' mean density is 2.316 g/cm³."]}, "run_times": ["melt and quench on the learned potential PET-MAD-S 1.6 (with VASP's single points, to correct its pressure), 5 runs (102 atoms): 7,158 to 9,037 s each on 4 vCPUs (AMD EPYC).", "r²SCAN+rVV10 relaxation in VASP, 6 runs (102 atoms): 247 to 1,111 s each on 16 vCPUs (AMD EPYC, Intel Xeon).", "r²SCAN response to a field in VASP, 4 runs (102 atoms): 652 to 1,185 s each on 16 vCPUs (AMD EPYC, Intel Xeon).", "r²SCAN response to a field in VASP (again, by damped steps, as the Born charges had missed their sum rule), 2 runs (102 atoms): 798 to 2,070 s each on 16 vCPUs (AMD EPYC, Intel Xeon).", "r²SCAN+rVV10 force constants in VASP, 4 runs (102 atoms): 400 to 1,335 s each on 16 vCPUs (AMD EPYC, Intel Xeon).", "r²SCAN+rVV10 elastic constants in VASP, 6 runs (102 atoms): 613 to 1,259 s each on 16 vCPUs (AMD EPYC, Intel Xeon).", "HSE06 levels in VASP, 4 runs (102 atoms): 113 to 152 s each on 16 vCPUs (AMD EPYC, Intel Xeon).", "r²SCAN optical spectrum in VASP, 4 runs (102 atoms): 335 to 878 s each on 16 vCPUs (AMD EPYC, Intel Xeon).", "melt and quench on the learned potential PET-MAD-S 1.6 (102 atoms): 4,475 s on 4 vCPUs (Intel Xeon)."]}